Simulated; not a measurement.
{"material": "amorphous Al₂O₃", "defect": "interstitial K", "method": "These results are calculated by density functional theory, in the hybrid HSE06 unless a key names another functional. The film is modelled by 6 periodic cells, with no surface, which were chosen from 8 for a low energy and a wide gap. First the learned potential PET-MAD-S 1.6 quenched them from the melt at about 60 K/ps, with springs to keep hot anions from pairing. r²SCAN then aged each by keeping whichever of over 100 local disturbances lowered it, and r²SCAN+rVV10 relaxed it to zero stress. Plain r²SCAN then relaxed its atoms once more. Each site is a random hollow of a cell. The film only relaxes about the defect, and isn't melted or annealed with it, so an impurity that was there during growth may be bonded otherwise. The search can move the defect by a bond or more, and to another place at each charge. Our plane-wave PAW DFT code relaxed each charge at fixed volume and spin, first in r²SCAN (500 eV) from distorted starts and from the neighbouring charges' structures, and then in HSE06 (450 eV) from the best of those, at the k-point (¼, ¼, ¼), with Γ too for the band edges. Spin–orbit coupling and zero-point motion are left out. Charged cells have Kumagai and Oba's correction, and vertical levels that of Gake et al., both in our own code, with the film's dielectric constants from perturbation theory in r²SCAN, at Γ in one to three of its cells.", "known_error": "In our tests, mostly on vacancies, H and main-group guests in oxides and nitrides, a site's thermodynamic level in HSE06 moved by 0.05 eV in VASP at the same structures (root mean square), by 0.2 in a cell four times as large, and by 0.2 with 60% more starts, which moved a mean of six sites by 0.1. Most hardly moved, and a few by 1 eV or more. Those starts moved HSE06's vertical levels by 0.4 eV, and formation energies in both HSE06 and r²SCAN by 0.2, apart from two sites in Si₃N₄. Where we compared them, HSE06's gaps of such cells lay from about 1.5 eV under measured ones (SiO₂ and AlN) to about 1 over (Nb₂O₅), so whether a level near an edge is in a real film's gap isn't settled.", "check_against_measurements": "In HSE06, eleven vertical levels in amorphous oxides were 0.9 eV from measured absorption, photoemission and detrapping energies (root mean square), which misses our bar of 0.6, though an absorption also has the attraction that these leave out. The error in a change was 1.2 eV, against 2.1 for predicting none. HSE06's thermodynamic levels in two silicate glasses failed against redox potentials in melts: under 80% of pairs were in order, and changes were worse than predicting none. A melt compensates each charge and these cells don't, and the errors follow the defect's charge, by about 1 eV for each unit.", "definitions": "A level is the Fermi level at which two relaxed charges are equal in energy, whatever barrier lies between them. A vertical level keeps the atoms of its first charge, and has no attraction between electron and hole. Each method's edges are its own highest filled and lowest empty levels of the same cell with nothing added. They can be tail states, and they and the film's own traps can lie on the miscoordinated atoms that a fast quench leaves. U is the level at which a charge gains an electron less that at which it loses one. It is given only at sites where every carrier is on or beside the defect, and the spin on the K changes in both steps with no bond between anions made or broken, so its mean needn't be the difference of the mean levels. A carrier counts as spread if under about half of it lies in a sphere of 15 atoms' volume. So small a cell can't hold a shallow, hydrogen-like state. A state with no unpaired electron is spin-restricted. Each method has its own state of each charge, which is the lowest that it found, except that one with a spread carrier has to be 0.7 eV lower to count, and one with a carrier trapped elsewhere 0.5 eV. Charges that weren't tried can be lower, as the film itself can trap further carriers. A bond is any contact within 0.45 Å of the covalent radii's sum that no third atom bridges at over 80°. Formation energies have the Fermi level at the method's own valence edge, and exchange atoms with bcc K. They leave out what the glass itself gained, where undoing the defect shows a gain. If the K held all the change, its formal valence would be the charge. An atom's spin or share is that in its Voronoi cell.", "charges_tried": ["+1", "0"], "site": "4 of 6", "place_angstrom": [1.98, 8.21, 1.23], "the_host_cells_atoms_by_number_of_bonds_in_r2scan": {"Al": {"4": 21, "5": 19, "6": 4}, "O": {"2": 3, "3": 55, "4": 8}}, "structure_before_relaxing_made_from_the_r2scan_host": {"lattice_angstrom": [[10.424, -0.027, -0.093], [-0.027, 10.313, 0.183], [-0.093, 0.183, 10.787]], "positions_angstrom": {"Al1": [9.85, 7.89, 7.23], "Al2": [8.38, 10.27, 3.46], "Al3": [8.18, 6.14, 5.24], "Al4": [0.93, 5.05, 7.98], "Al5": [5.69, 5.9, 3.45], "Al6": [1.79, 2.8, 6.66], "Al7": [2.08, 7.62, 9.2], "Al8": [0.08, 8.21, 1.06], "Al9": [9.79, 3.28, 1.02], "Al10": [8.71, 2.98, 4.95], "Al11": [10.12, 2.55, 9.22], "Al12": [8.47, 6.77, 2.45], "Al13": [10.08, 0.54, 0.66], "Al14": [3.24, 4.98, 10.33], "Al15": [7.33, 9.26, 1.21], "Al16": [2.07, 2.69, 1.3], "Al17": [3.7, 8.1, 3.71], "Al18": [0.57, 10.31, 8.27], "Al19": [4.55, 8.71, 7.82], "Al20": [1.11, 3.77, 4.0], "Al21": [7.0, 4.53, 1.14], "Al22": [7.27, 2.22, 7.83], "Al23": [0.56, 6.94, 4.16], "Al24": [3.09, 0.66, 7.78], "Al25": [1.94, 8.87, 6.0], "Al26": [5.42, 0.74, 9.89], "Al27": [2.8, 9.81, 0.2], "Al28": [8.32, 0.25, 6.35], "Al29": [4.83, 7.76, 10.85], "Al30": [5.78, 5.76, 9.36], "Al31": [1.36, 9.85, 2.83], "Al32": [8.49, 5.01, 8.98], "Al33": [4.83, 2.98, 2.82], "Al34": [5.96, 4.3, 5.68], "Al35": [7.58, 2.14, 2.01], "Al36": [8.29, 9.9, 9.42], "Al37": [4.92, 10.07, 2.38], "Al38": [0.58, 5.84, 0.12], "Al39": [6.44, 8.54, 5.09], "Al40": [7.16, 7.53, 7.83], "Al41": [3.32, 6.19, 6.44], "Al42": [2.79, 5.4, 2.52], "Al43": [4.75, 3.17, 8.2], "Al44": [2.83, 1.24, 3.98], "O45": [5.56, 4.17, 3.92], "O46": [1.97, 10.01, 4.57], "O47": [4.52, 1.31, 3.33], "O48": [7.72, 4.46, 5.35], "O49": [6.88, 5.97, 2.14], "O50": [10.33, 3.52, 5.09], "O51": [4.58, 10.24, 8.76], "O52": [5.96, 8.41, 6.79], "O53": [3.22, 9.2, 2.4], "O54": [8.24, 1.85, 3.64], "O55": [3.39, 2.39, 7.51], "O56": [9.81, 0.73, 9.14], "O57": [4.82, 5.53, 5.99], "O58": [9.09, 9.28, 0.43], "O59": [5.7, 8.5, 1.32], "O60": [8.51, 8.28, 8.72], "O61": [3.24, 8.37, 10.4], "O62": [0.69, 3.5, 2.28], "O63": [7.19, 5.14, 10.3], "O64": [3.4, 7.29, 7.88], "O65": [0.7, 7.7, 10.39], "O66": [2.95, 3.34, 10.73], "O67": [8.33, 1.98, 6.3], "O68": [3.35, 9.64, 6.79], "O69": [8.52, 3.22, 8.68], "O70": [0.81, 8.07, 2.81], "O71": [9.85, 5.92, 7.98], "O72": [3.28, 3.71, 2.51], "O73": [7.43, 0.41, 7.87], "O74": [9.67, 6.57, 1.18], "O75": [8.33, 7.39, 6.39], "O76": [7.07, 5.76, 8.03], "O77": [0.75, 3.31, 8.11], "O78": [4.43, 4.73, 8.86], "O79": [4.77, 5.8, 0.14], "O80": [2.07, 4.93, 6.65], "O81": [6.86, 10.19, 10.44], "O82": [9.73, 9.74, 6.96], "O83": [2.08, 0.24, 9.22], "O84": [9.32, 6.28, 3.92], "O85": [8.41, 3.87, 1.92], "O86": [2.13, 5.55, 0.95], "O87": [8.74, 1.76, 0.73], "O88": [8.11, 8.49, 2.66], "O89": [1.13, 9.77, 0.95], "O90": [5.97, 3.09, 6.9], "O91": [7.7, 9.79, 5.05], "O92": [1.84, 5.76, 9.33], "O93": [1.09, 8.53, 7.98], "O94": [2.3, 2.68, 4.87], "O95": [6.9, 0.36, 2.12], "O96": [0.58, 2.12, 0.19], "O97": [2.08, 1.26, 2.37], "O98": [9.89, 4.59, 10.34], "O99": [0.5, 7.74, 5.73], "O100": [5.18, 9.02, 3.98], "O101": [2.96, 7.53, 5.2], "O102": [1.43, 1.04, 6.93], "O103": [5.89, 2.27, 9.2], "O104": [5.72, 7.63, 9.23], "O105": [1.58, 5.5, 3.81], "O106": [10.02, 0.15, 2.51], "O107": [4.37, 0.39, 0.47], "O108": [6.69, 6.85, 4.54], "O109": [6.06, 3.04, 1.57], "O110": [4.11, 6.49, 2.99], "K111": [1.98, 8.21, 1.23]}}, "gap_in_hse06_ev": 5.44, "gap_in_r2scan_ev": 4.34, "levels": [{"charges": "+1/0", "above_valence_edge_in_hse06_ev": 5.24, "below_conduction_edge_in_hse06_ev": 0.2, "above_valence_edge_in_r2scan_ev": 4.32, "notes_on_hse06": ["Here a carrier lies mainly on the film's atoms beyond the defect's first neighbours at charge 0, in a trap that the film has anyway or that the defect made."]}], "states_in_hse06": [{"charge": "+1", "unpaired_electrons": 0, "lowest_of_the_charges_tried_at_fermi_levels": "below 5.24 eV", "formation_energy_in_r2scan_ev": 0.36, "correction_included_in_hse06_ev": 0.44, "bonds_of_the_added_K": "O at 2.30, O at 2.30, O at 2.35, O at 2.46, O at 2.49, O at 2.51, O at 2.72, O at 2.81 Å", "unpaired_electrons_tried_in_either_method": [0], "starts": {"HSE06": 1, "r²SCAN": 7}, "largest_force_ev_per_angstrom": 0.013, "relaxed_positions_of_atoms_that_moved_over_0.15_angstrom": {"Al17": [3.88, 8.07, 3.94], "Al27": [2.79, 10.04, -0.02], "Al29": [4.91, 7.9, 10.67], "Al39": [6.63, 8.46, 5.13], "Al42": [2.81, 5.22, 2.63], "O46": [1.79, 10.11, 4.63], "O53": [3.29, 9.27, 2.79], "O61": [3.31, 8.58, 10.17], "O79": [4.64, 5.97, 0.04], "O83": [2.03, 0.43, 9.11], "O86": [2.07, 5.31, 1.02], "O100": [5.37, 8.95, 4.02], "O110": [4.1, 6.41, 3.12], "K111": [2.74, 7.53, 1.4]}}, {"charge": "0", "unpaired_electrons": 1, "carriers": "some trapped elsewhere in the film", "lowest_of_the_charges_tried_at_fermi_levels": "above 5.24 eV", "formation_energy_in_r2scan_ev": 4.69, "bonds_of_the_added_K": "O at 2.30, O at 2.31, O at 2.35, O at 2.46, O at 2.52, O at 2.54, O at 2.72, O at 2.80, O at 2.84 Å", "atoms_with_most_spin": [{"atom": "Al15", "spin": 0.32, "from_the_added_atom_angstrom": 4.7, "bonds": "O at 1.79, O at 1.83, O at 1.86, O at 1.94, O at 2.10 Å"}, {"atom": "Al29", "spin": 0.1, "from_the_added_atom_angstrom": 2.7, "bonds": "O at 1.76, O at 1.79, O at 1.80, O at 1.88 Å"}], "unpaired_electrons_tried_in_either_method": [1], "starts": {"HSE06": 2, "r²SCAN": 14}, "largest_force_ev_per_angstrom": 0.035, "relaxed_positions_of_atoms_that_moved_over_0.15_angstrom": {"Al15": [7.24, 9.06, 1.2], "Al17": [3.86, 8.09, 3.96], "Al27": [2.8, 10.02, -0.04], "Al29": [5.02, 7.91, 10.72], "Al39": [6.61, 8.48, 5.13], "Al42": [2.79, 5.24, 2.64], "O46": [1.76, 10.11, 4.67], "O53": [3.24, 9.31, 2.85], "O59": [5.45, 8.58, 1.43], "O61": [3.37, 8.58, 10.14], "O65": [0.84, 7.69, 10.46], "O79": [4.68, 5.98, 0.06], "O83": [2.03, 0.4, 9.09], "O86": [2.1, 5.35, 1.02], "O100": [5.33, 8.99, 4.06], "O110": [4.07, 6.41, 3.15], "K111": [2.8, 7.57, 1.4]}}]}